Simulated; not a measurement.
{"molecule": "SiFBr2I", "what": "The cross section and rate for the ionisation of dibromofluoroiodosilane by electrons, with its polarisability, in the gas", "formula": "Br2FISi", "about": "Each species is calculated as one molecule in vacuum, in its lowest form found. Molecules are chosen to fill series, and some have never been made.", "series": ["The ions of SiBr2IX, in the gas", "The ions of SiFIX2, in the gas", "The ions of SiFBr2X, in the gas", "The ions of SiFBrₙI, in the gas"], "method": {"structure": "The lowest form found of the neutral, a singlet, from starts that the learned potential OrbMol-v2 proposed. It was relaxed in ωB97X-D3(BJ), in PySCF.", "cross_section": "The binary-encounter-Bethe (BEB) model of Kim and Rudd (Phys. Rev. A 50, 3954), a formula with no fitted constant, on the binding and kinetic energies of Hartree–Fock orbitals from PySCF 2.15.1. Those are in def2-TZVP. The level with the largest share (92%) of the orbital that ωB97X-D3(BJ)'s ion lacks is moved to ωB97M-V's vertical ionisation energy, as is any that lies above that, and the others keep Hartree–Fock's energies, which are often too deep. The rates depend strongly on those levels, so they're rougher than the peak. It's the total over all the ions that a collision gives, but leaves out excitation followed by autoionisation. Orbitals of like energies are listed together. Atoms beyond Ne have that basis uncontracted, and SBKJC core potentials, after Huo and Kim (Chem. Phys. Lett. 319, 576). Ionisation from those cores is left out.", "on_G₀W₀'s_levels": "The same sum, on ωB97X-D3(BJ)'s orbitals in that basis, with their binding energies from PySCF's G₀W₀ (density-fitted, by analytic continuation), and with no level moved. Each estimates a band of the photoelectron spectrum, without spin–orbit coupling, though beyond about 20 eV a real band often breaks up into satellites. Levels that DFT puts deeper than 40 eV only keep DFT's energies, and are marked so. A level's make-up is Löwdin's, in the free atoms' orbitals.", "dipole_and_polarisability": "ωB97M-V without its VV10 term, in PySCF, with all electrons in x2c-TZVPPall and diffuse functions. The polarisability is the electronic part alone, from the dipole in small static fields."}, "checks_against_measurements": ["On 13 measured peak cross sections of main-group molecules (etchants, CO2 and halides of Si, Ga, Ge and Sn), BEB on Hartree–Fock's levels is off by a mean of 1.54 Å² (20.6%), and it misses the limits that were set beforehand (20% in values, 50% in their differences, and 85% of those with the right sign). Its mean signed error is -9.8%, and its largest is 3.71 Å². Its differences between related molecules are 38% off, and 10 of the 11 that are clearly not zero have the right sign. On those 13, BEB on G₀W₀'s levels is off by 22.7%, and misses the limits too. On 7 more (alcohols, oxides of nitrogen and C2H2), which are too few to judge, the two are off by 12.5% and 20.6%, or 16.1% and 19.5% with a rough value for SiMe4.", "The rates, and the cross sections away from the peak, aren't checked.", "On 240 measured photoelectron bands up to 20 eV, of 50 small closed-shell molecules with no metal (matched in order), G₀W₀ is off by a mean of 0.24 eV (1.6%) and at most 1.0 eV, which passes the limit of 3% that was set beforehand. On 58 measured first bands of closed shells, many with heavy atoms, G₀W₀ is off by a mean of 0.15 eV (1.3%) and at most 0.5 eV, which passes the limit of 3% that was set beforehand. Radicals' aren't checked.", "On 16 measured polarisabilities (of hydrides, halides, three metallocenes and OsO4), ωB97M-V is off by a mean of 0.31 Å³ (3.6%), which passes the limit of 6% that was set beforehand, as do its trends. It had no case like this one, so this counts as unchecked."], "vertical_ionisation_energy_eV": {"ωB97M-V": 10.13, "PBE0-D3(BJ)": 9.91, "r²SCAN-D4": 9.74, "B2GP-PLYP-D3(BJ)": 10.11, "CCSD(T)": 10.18}, "Hartree–Fock_orbitals_[binding_eV,kinetic_eV,electrons]": [[10.8, 14.9, 2, "moved to the ionisation energy"], [10.9, 14.6, 2], [11.8, 19.2, 2], [12.2, 18.0, 4], [12.8, 18.3, 2], [13.9, 18.2, 2], [14.3, 21.8, 2], [17.0, 25.2, 2], [19.1, 77.3, 4], [21.3, 66.1, 2], [25.4, 11.0, 2], [28.8, 13.5, 2], [29.6, 12.4, 2], [44.3, 102.2, 2], [716.3, 1013.4, 2]], "BEB_cross_section_Å²": {"12 eV": 0.548, "15 eV": 2.83, "20 eV": 6.63, "30 eV": 11.4, "50 eV": 14.9, "70 eV": 15.3, "100 eV": 14.4, "200 eV": 11.0, "500 eV": 6.3, "1000 eV": 3.78}, "its_peak": {"eV": 66, "Å²": 15.3}, "BEB_rate_coefficient_for_Maxwellian_electrons_m³_per_s": {"kT = 2 eV": {"value": 4.1e-16, "with_the_methods'_highest_and_lowest_ionisation_energies": [4e-16, 4.5e-16]}, "kT = 3 eV": {"value": 3.5e-15, "with_the_methods'_highest_and_lowest_ionisation_energies": [3.5e-15, 3.8e-15]}, "kT = 5 eV": {"value": 2.3e-14, "with_the_methods'_highest_and_lowest_ionisation_energies": [2.3e-14, 2.4e-14]}, "kT = 10 eV": {"value": 1.2e-13, "with_the_methods'_highest_and_lowest_ionisation_energies": [1.2e-13, 1.2e-13]}}, "on_G₀W₀'s_levels": {"G₀W₀_levels_[binding_eV,kinetic_eV,electrons,make-up]": [[10.5, 15.6, 4, "80% I 5p"], [11.3, 19.8, 2, "95% Br 4p"], [11.6, 18.5, 4, "74% Br 4p, 22% I 5p"], [12.1, 19.4, 2, "85% Br 4p"], [13.1, 23.2, 2, "41% Br 4p, 29% I 5p"], [13.5, 28.0, 2, "67% Br 4p"], [15.9, 38.2, 2, "32% Br 4p, 31% F 2p"], [16.7, 70.3, 4, "80% F 2p"], [19.0, 55.7, 2, "58% F 2p"], [22.0, 10.9, 2, "78% I 5s"], [24.7, 13.8, 2, "86% Br 4s"], [25.4, 12.7, 2, "77% Br 4s"], [37.9, 102.2, 2, "86% F 2s"], [674.5, 1012.8, 2, "100% F 1s", "DFT's"]], "BEB_cross_section_Å²": {"12 eV": 0.713, "15 eV": 3.36, "20 eV": 7.46, "30 eV": 12.7, "50 eV": 16.3, "70 eV": 16.7, "100 eV": 15.8, "200 eV": 12.0, "500 eV": 6.83, "1000 eV": 4.09}, "its_peak": {"eV": 64, "Å²": 16.7}, "BEB_rate_coefficient_for_Maxwellian_electrons_m³_per_s": {"kT = 2 eV": 4.8e-16, "kT = 3 eV": 4.1e-15, "kT = 5 eV": 2.6e-14, "kT = 10 eV": 1.3e-13}, "agreement": "Its first level, at 10.39 eV, is within 1% of ωB97M-V's vertical ionisation energy without its spin–orbit shift. Its peak is 9% above that on Hartree–Fock's levels, and its rate at kT = 3 eV is 16% above theirs."}, "in_ωB97M-V": {"dipole_moment_D": 0.83, "mean_polarisability_Å³": 14.8}, "atoms_in_ωB97X-D3(BJ)_Å": "Si 0.000 0.000 0.000; F -0.135 1.172 -1.058; Br -1.209 0.518 1.736; Br 2.098 -0.158 0.565; I -0.768 -2.022 -1.000", "run_times": ["ωB97X-D3(BJ) relaxations of a neutral species, with its vibrations, and its single points in four functionals and with spin–orbit coupling, and its ions at that structure, its Hartree–Fock orbitals and its dipole in small fields, in PySCF (5 atoms): 489 s on 8 vCPUs (AMD EPYC).", "ωB97X-D3(BJ) single points of a neutral and its cation, with the neutral's Hartree–Fock orbitals and G0W0 levels, in PySCF (5 atoms): 145 s on 4 vCPUs (AMD EPYC)."]}